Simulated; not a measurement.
{"material": "A free film of monoclinic (P2₁/c) HfO2 with (001) faces, 6 layers of cations thick, at +1.5% biaxial strain, bare", "series": ["A free film of monoclinic (P2₁/c) HfO2 with (001) faces, 6 layers of cations thick, bare. What changes is the strain.", "A free film of a compound in the phase monoclinic (P2₁/c) with (001) faces, 6 layers of cations thick, at +1.5% biaxial strain, bare. What changes is the compound.", "A free film of HfO2 with faces that come from the fluorite cube's {100}, 6 layers of cations thick, at +1.5% biaxial strain, bare. What changes is the phase and its face."], "method": "Plane-wave PAW DFT in VASP 6.6.1, with static nuclei and a 600 eV cutoff, on a neutral periodic film of Hf12O24 with 14 Å of vacuum and a dipole correction. It was cut from the crystal's r²SCAN+rVV10 structure (indexed on a cell of 5.087, 5.183 and 5.249 Å at 90.0°, 99.3° and 90.0°), with a face of 5.163 × 5.261 Å at 90.0°. Energies are on a 2×2 k-mesh that is shifted off Γ. Levels are on a 2×2 one with Γ, which can miss a band's edge, and so are HSE06's energies, as differences from r²SCAN+rVV10's. One-shot HSE06 is HSE06's energy and levels on r²SCAN+rVV10's orbitals, without self-consistency. There is no vibrational energy, substrate or electrode. The learned potential PET-MAD, with an electrostatic term of ours, relaxed 162 arrangements of a face on 1 cut between the layers of cations, with the inside held, and then 10 whole films. It also relaxed 8 starts made from the forms that like films take at another thickness or strain, in a smaller cell or in a like compound. With steps from PET-MAD, r²SCAN+rVV10 relaxed 1 structure. No larger cell was searched, and no other phase unless this film or a like one fell into it. Every atom was free, with no symmetry. The other functionals' values are single points on that structure and on its crystal's. By our own marks, a film keeps its phase if at most a twentieth of its middle layers' bonds break, as few are new, and as vectors they lie within 0.42 Å of the crystal's on average. A bond that moves by over 1.2 Å counts as broken.", "known_errors": ["r²SCAN+rVV10's bare surface energies, as means over Wulff shapes, against 17 measured on oxides, nearly all by calorimetry on powders: 28% off on average (our mark is 25%), and 7 are too large in size; the changes between them are 79% off (mark 50%), and 37 of 49 go the right way. This missed our marks. The measurements disagree too: monoclinic ZrO2 has 3.45 J/m² by its heat of solution (Radha et al., 2009), and 1.93 by that of adsorbing water (Drazin and Castro, 2015).", "r²SCAN+rVV10's shifts of the outer atoms, against 18 from diffraction on TiO2, Al2O3, MgO and ZnO: 64% off on average (our mark is 40%), and 12 are too large in size; 16 of 18 have the right sign. This missed our marks.", "The crystals' ionisation energies in HSE06, one-shot or self-consistent, against 9 from photoemission on oxides and GaN: 7% off on average (our mark is 10%), and 3 are too large in size; the changes between them are 71% off (mark 50%), and 24 of 27 go the right way. This missed our marks.", "A search with twice the effort, from another seed, found a lower form, by over 0.02 J/m², in 0 of 40 bare films that keep their phase. The largest gain was 0.00 J/m², or 0% of their mean surface energy.", "The records give the forms so found, but a film with no such start may have missed as much.", "In PBEsol, Quantum ESPRESSO's energies for each area differ from VASP's by 1.1% on average, in 82 of our bare films.", "On average over the 348 of our bare HfO2 films that had both, one-shot HSE06 differs from self-consistent HSE06 by 0.3% in the energy for each area, +0.05 eV (+0.6%) in the ionisation energy and +0.13 eV (+2.5%) in the gap.", "Another code, our DFT code, with its own PAW files, puts the polar, antipolar and tetragonal crystals' r²SCAN+rVV10 energies over the monoclinic's within 2.1 meV per cation of VASP's, and within 3.5%."], "thickness_at_the_crystal's_density_nm": 1.53, "r²SCAN+rVV10_phase": "Of the 42 bonds that its middle has as cut, it has broken 0, and it has made 0 new. As vectors they lie 0.10 Å from the crystal's. The coordination there is 6.6. So it keeps its phase.", "energies": {"about": "The film's energy over that of its crystal under the same strain, for the area of its two faces, so it's their mean.", "surface_energy_J_per_m2": {"r²SCAN+rVV10": 2.067, "r²SCAN": 1.806, "PBEsol": 1.73, "LDA": 2.001, "one-shot HSE06": 1.652, "HSE06": 1.647, "spread_as_percent_of_the_main_value": 20}, "the_compound's_usual_phase": "monoclinic (P2₁/c)", "the_film's_energy_over_that_phase's_crystal_meV_per_cation": {"r²SCAN+rVV10": 605.5, "r²SCAN": 526.6, "PBEsol": 508.3, "LDA": 604.9, "one-shot HSE06": 488.0, "HSE06": 486.9}, "its_own_crystal's_part_of_that_meV_per_cation": {"r²SCAN+rVV10": 21.6, "r²SCAN": 16.4, "PBEsol": 19.6, "LDA": 39.7, "one-shot HSE06": 21.3, "HSE06": 21.5}}, "r²SCAN+rVV10_stress": {"about": "The film's stress beyond its crystal's, as the mean of its two faces. It's positive where a face would shrink, and x is along the cell's first axis.", "surface_stress_N_per_m": {"xx": 2.47, "yy": 2.67, "xy": 5.74}, "the_crystal's_own_GPa": {"xx": 6.13, "yy": 7.18, "xy": 0.0}}, "levels_eV": {"the_top's_vacuum_over_the_bottom's": {"r²SCAN+rVV10": 0.0, "r²SCAN": 0.0, "PBEsol": 0.0, "LDA": 0.0, "HSE06": 0.0}, "about_the_edges": "Against the vacuum beside each face. The film's own edges are its last filled and first empty levels, wherever in the film they lie. The crystal's edges are those of the bulk, placed by the mean potential at the middle layers' cations, so they leave out surface states and confinement.", "the_film's_own_edges": {"r²SCAN+rVV10": {"top": {"ionisation_energy": 7.26, "electron_affinity": 3.1}, "bottom": {"ionisation_energy": 7.26, "electron_affinity": 3.1}, "gap": 4.16}, "one-shot HSE06": {"top": {"ionisation_energy": 8.02, "electron_affinity": 2.67}, "bottom": {"ionisation_energy": 8.02, "electron_affinity": 2.67}, "gap": 5.36}, "HSE06": {"top": {"ionisation_energy": 7.96, "electron_affinity": 2.74}, "bottom": {"ionisation_energy": 7.96, "electron_affinity": 2.74}, "gap": 5.22}}, "the_crystal's_edges": {"r²SCAN+rVV10": {"top": {"ionisation_energy": 7.67, "electron_affinity": 3.15}, "bottom": {"ionisation_energy": 7.67, "electron_affinity": 3.15}, "gap": 4.52}, "one-shot HSE06": {"top": {"ionisation_energy": 8.41, "electron_affinity": 2.67}, "bottom": {"ionisation_energy": 8.41, "electron_affinity": 2.67}, "gap": 5.73}, "HSE06": {"top": {"ionisation_energy": 8.38, "electron_affinity": 2.75}, "bottom": {"ionisation_energy": 8.38, "electron_affinity": 2.75}, "gap": 5.63}}}, "r²SCAN+rVV10_structure": {"about": "Coordinations are Hoppe's effective ones, with their weighted bond lengths. An anion's charge is Bader's, with its hydrogens'. A face's anions are those down to 1.2 Å under its outer layer of cations.", "space_group_within_0.05_A": "P-1", "its_cut_leaves_two_like_faces": true, "the_crystal": {"coordination": 6.8, "bond_A": 2.138, "bader_charge_e": 2.66, "anions": ["4 O on 3 cations at 2.09 Å, -1.30 e", "4 O on 4 cations at 2.20 Å, -1.35 e"]}, "layers_of_cations_from_the_top": {"coordination": [4.9, 6.3, 6.6, 6.6, 6.3, 4.9], "bond_A": [2.061, 2.124, 2.133, 2.133, 2.124, 2.061], "bader_charge_e": [2.59, 2.65, 2.66, 2.66, 2.65, 2.59]}, "spacings_between_them_A": [2.6, 2.588, 2.581, 2.588, 2.6], "their_changes_from_the_crystal's_percent": [1.7, 1.3, 1.0, 1.3, 1.7], "each_face's_anions_and_any_foreign_ones_inside": {"top": ["2 O on 2 cations at 2.04 Å, -1.28 e", "1 O on 3 cations at 2.04 Å, -1.27 e", "1 O on 4 cations at 2.25 Å, -1.37 e"], "bottom": ["2 O on 2 cations at 2.04 Å, -1.28 e", "1 O on 3 cations at 2.04 Å, -1.27 e", "1 O on 4 cations at 2.25 Å, -1.37 e"]}, "cell_A": [[5.163, 0.0, 0.0], [0.0, 5.261, 0.0], [0.0, 0.0, 29.0]], "fractional_positions": {"O": "0.3300 0.7026 0.7584; 0.8792 0.1874 0.7454; 0.8123 0.6905 0.7035; 0.4174 0.2470 0.6888; 0.3574 0.7675 0.6706; 0.9752 0.3298 0.6521; 0.8792 0.8280 0.6157; 0.5128 0.2543 0.5953; 0.4298 0.7397 0.5835; 0.0646 0.1690 0.5618; 0.9627 0.6680 0.5274; 0.6002 0.2430 0.5051; 0.5138 0.7568 0.4949; 0.1514 0.3318 0.4726; 0.0494 0.8309 0.4382; 0.6842 0.2602 0.4165; 0.6012 0.7456 0.4047; 0.2347 0.1718 0.3843; 0.1387 0.6700 0.3479; 0.7564 0.2324 0.3293; 0.6965 0.7528 0.3112; 0.3016 0.3093 0.2965; 0.2346 0.8124 0.2546; 0.7839 0.2972 0.2416", "Hf": "0.5697 0.9445 0.7274; 0.1079 0.4577 0.7193; 0.6456 0.5455 0.6402; 0.2044 0.0469 0.6273; 0.7312 0.9550 0.5515; 0.2952 0.4562 0.5374; 0.8188 0.5436 0.4625; 0.3828 0.0448 0.4484; 0.9095 0.9529 0.3727; 0.4683 0.4544 0.3598; 0.0060 0.5421 0.2806; 0.5441 0.0553 0.2726"}}, "run_times": ["a crystal's r²SCAN+rVV10 relaxation in VASP, with steps from PET-MAD, 2 runs (12 atoms): 228 to 473 s each on 16 vCPUs (AMD EPYC).", "a search of the faces with the learned potential PET-MAD, 2 runs (36 atoms): 111 to 213 s each on 16 vCPUs (Intel Xeon).", "a film's r²SCAN+rVV10 relaxation in VASP, with steps from PET-MAD (36 atoms): 585 s on 16 vCPUs (AMD EPYC).", "relaxations with the learned potential PET-MAD (36 atoms): 39 s on 8 vCPUs (AMD EPYC).", "a film's single points in VASP, in r²SCAN+rVV10, r²SCAN, PBEsol and the LDA, with Bader's charges by critic2 (36 atoms): 547 s on 16 vCPUs (AMD EPYC).", "a film's one-shot HSE06 single point in VASP, after one in r²SCAN+rVV10 (36 atoms): 311 s on 16 vCPUs (AMD EPYC).", "a film's HSE06 single point in VASP, after one in r²SCAN+rVV10 (36 atoms): 3,157 s on 32 vCPUs (AMD EPYC).", "a crystal's single points in VASP, in r²SCAN+rVV10, r²SCAN, PBEsol and the LDA, with Bader's charges by critic2, 2 runs (12 atoms): 188 to 201 s each on 8 vCPUs (AMD EPYC).", "a crystal's one-shot HSE06 single point in VASP, after one in r²SCAN+rVV10, 3 runs (12 atoms): 93 to 137 s each on 8 vCPUs (AMD EPYC).", "a crystal's HSE06 single point in VASP, after one in r²SCAN+rVV10, 2 runs (12 atoms): 445 to 495 s each on 16 vCPUs (AMD EPYC).", "a crystal's single points in VASP, in r²SCAN+rVV10, r²SCAN, PBEsol and the LDA, with Bader's charges by critic2 (12 atoms): 176 s on 16 vCPUs (AMD EPYC).", "a crystal's HSE06 single point in VASP, after one in r²SCAN+rVV10 (12 atoms): 583 s on 32 vCPUs (AMD EPYC)."]}